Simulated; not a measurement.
{"formula": "Ba2ZnSi2O7", "space_group": "C2/c", "property": "point defect", "of": {"defect": "La on Ba's site"}, "method": {"name": "r²SCAN supercell at one k-point, searched from several starting structures in PBEsol, relaxed in VASP, given its energies by single points in our DFT code, corrected for its size, and set against HSE06's band edges", "program": "VASP 6.6.1 for the supercells' structures, with our DFT code for their energies, our DFT code for the band edges and the permittivity, and pydefect 0.10.1 for the correction", "known_error": "Twenty donors' levels were 0.15 eV from measured ones on average, but the seven deeper than 0.1 eV were 0.4 off and the worst 1.4; formation energies were 0.5 eV off for Schottky and Frenkel pairs, nearly all in halides, and a like calculation of neutral oxygen vacancies was 0.8 eV off. All those tests but the oxygen vacancies' had VASP's energies for the supercells, and not our DFT code's. The cells weren't relaxed again in our DFT code, which would usually change the energies only slightly."}, "notes": ["Charges from +1 to −1 were calculated, in a supercell of 72 atoms whose images lie 9.6 Å apart. There, at one mean-value k-point, away from Γ, VASP relaxed eleven defect structures with PBEsol, and then, with r²SCAN, the best at each charge that the defect held. A relaxation stops, often at its first step in the second functional, once it is predicted to gain under 4 meV more in the first or 8 meV in the second, and that gain is counted. One that runs out of steps may have up to 50 meV left. The size correction (after Kumagai and Oba) uses a static permittivity of 7.6 to 9.8 by axis.", "The remaining notes are on the crystal's structure and ground state.", "The gap in r²SCAN is typically 20 to 30% too narrow, by our tests."], "caution": "Some of these results are doubtful; see the notes after them.", "values": {"host_band_gap_eV": 5.92, "stable_charges": [1, 0], "further_charges_may_be_stable": true, "transition_levels": [{"charges": "+1/0", "above_valence_band_eV": null, "below_conduction_band_eV": null}], "formation_energy_with_fermi_level_at_valence_band_top_eV": {"+1": -2.96, "0": null}, "formation_energy_with_fermi_level_in_mid_gap_eV": 0.0, "growth_for_these_energies": {"favours_the_defect": "most", "chemical_potentials_from_elements_at_0_K_eV": {"La": -4.84, "Ba": -3.64}, "in_equilibrium_with": ["elemental Zn", "solid La₂Si₂O₇ from the Materials Project"]}, "unpaired_electrons": {"+1": 0, "0": 1}}, "structure": {"cell": {"a": 8.44, "b": 10.74, "c": 8.448, "beta": 111.07}, "sites": [["Ba", "8f", 0.2263, 0.0424, 0.4738], ["Zn", "4e", 0, 0.7416, 0.25], ["Si", "8f", 0.1141, 0.2816, 0.1371], ["O", "4e", 0, 0.3333, 0.25], ["O", "8f", 0.0286, 0.3525, 0.9555], ["O", "8f", 0.1093, 0.1323, 0.1322], ["O", "8f", 0.199, 0.1573, 0.7649]], "relaxed_in": "r²SCAN", "starting_structure": "a measured one from the Crystallography Open Database"}, "ground_state": {"method": "r²SCAN", "program": "our DFT code", "energy_above_hull_meV_per_atom": 0, "magnetic_order": "none"}, "notes_on_the_results": {"notes": ["Aligned by the mean electrostatic potential, HSE06's valence-band top lies 0.87 eV below r²SCAN's, and its conduction-band bottom 0.30 eV above r²SCAN's, whose gap is 4.74 eV with the supercell's settings. Unless it is said below, a deep level stays put while those edges move, so its depth changes by that edge's shift.", "The formation energies and levels are from single points in our DFT code with r²SCAN, at the same k-point, on the structures that VASP relaxed: the perfect cell's and the defect's at charges of +1, 0 and −1, and also as the trapped electron distorts it. The elements' energies are our DFT code's too, as the chemical potentials are. The structures, the spins, the orbitals that decide which states count and the relaxation that follows a capture are VASP's. So are r²SCAN's own gap and band edges above.", "It isn't known whether the defect can turn negative.", "At a charge of +1, it has 8 O at 2.46 to 2.87 Å, where Ba had 8 O at 2.69 to 2.95 Å. At a charge of 0 the defect has the localised electron. 99% of its orbital is on one La. The La's 8 bonds to O, of 2.46 to 2.87 Å, lengthen by between 0.05 and 0.22 Å.", "The following capture's numbers are only for information, and aren't settled, since the energy of one of its two charges isn't. At a charge of 0 the defect can capture a hole from the valence-band top, which frees 4.14 eV. The atoms then move, by 2.9 amu^½ Å in mass-weighted distance, and give 1.19 eV to phonons, so the emission peaks at 2.95 eV. Of that relaxation, 0.40 eV is the correction for the cell's size, mostly for the ions' polarisation beyond it. The motion and its forces are only those within the cell. By the forces that set off that motion, the phonons' mean energy is 55 meV, and so the Huang–Rhys factor is 22. That makes the band 0.60 eV wide at half its height in the cold, and 0.68 eV at 300 K. The two states' parabolas cross 1.8 eV up, which is the classical barrier to capture without light. Any error in HSE06's gap passes into these energies.", "Where La has a partly filled d or f shell, its levels are less sure, since r²SCAN misplaces such a shell. At a charge of −1 the extra electrons spread widely from each of the search's usual starting structures that settled in PBEsol, whose conduction band lies too low. So four distorted starting structures were relaxed again at a k-point where that band lies 0.38 eV higher. The lowest structure that kept those electrons localised was relaxed in r²SCAN at the usual k-point, and kept them there too.", "At a charge of 0 the electron settles on La, whose empty 4f levels r²SCAN puts too low, so that charge's energy and levels aren't settled.", "These numbers aren't settled, and are only for information. With the Fermi level at the valence-band top, the formation energy came out at 1.18 eV at a charge of 0. A localised carrier's energy is from an orbital of the distorted cell without it, and moves with its band edge from r²SCAN to HSE06. Counted from the valence-band top, the runs put the level (+1/0) at 4.14 eV.", "With the Fermi level at the valence-band top, the formation energy is 8.85 eV at a charge of −1. By these runs that charge is never stable, and in a larger cell the defect may not keep it.", "O₂ is taken as no richer than at 1000 K and 1 bar, and all else is at 0 K. With the Fermi level less than 2.96 eV above the valence-band top its energy is below zero, so it would form until it had pushed the Fermi level back.", "Only the nearest neighbours are listed, so longer bonds may be left out. HSE06 often makes so wide a gap too narrow, by a few tenths of an eV or, in the widest, by over 2 eV, so levels may lie further from one edge or both than is given, and one just inside the true gap may be missed. The edges' error also passes into the formation energies of charged states, and of those with a shallow or localised carrier.", "Since r²SCAN puts La's 4f levels too low, the charge of 0 may not be stable at all."]}, "run_times": {"this_property": ["Our DFT code, r²SCAN single point (24 atoms, 30 k-points): 13 s on 4 vCPUs (AMD EPYC).", "Our DFT code, HSE06 single point with band energies (24 atoms, 18 k-points, bands at 1 k-point): 77 s on 16 vCPUs (AMD EPYC).", "Our DFT code, r²SCAN single point with band energies (24 atoms, 63 k-points, bands at 4 k-points): 9 s on 16 vCPUs (AMD EPYC).", "Our DFT code, r²SCAN DFPT Γ-point phonons, permittivity and Born charges with their ground state (24 atoms, 30 k-points, further k-points of its own for the field's response): 55 s on 16 vCPUs (Intel Xeon).", "pydefect, finite-size charge corrections, 18 runs: 3 to 4 s each on 4 vCPUs (AMD EPYC), summing to 55 s.", "Our DFT code, r²SCAN single point, 5 runs (72 atoms, 1 k-point): from 15 s to 38 s (both of those: charged cell) on 4 vCPUs (Intel Xeon), summing to 2.0 min.", "Our DFT code, r²SCAN single point with band energies (24 atoms, 63 k-points, bands at 13 k-points): 60 s on 4 vCPUs (Intel Xeon).", "Its runs, timed or not, include those on the perfect crystal, and any on an element, but not those behind its hull of competing phases."]}}